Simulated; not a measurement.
{"formula": "CeEuO2Br2", "space_group": "P4mm", "property": "orbital make-up of the electronic states", "method": {"name": "r²SCAN+rVV10, with Löwdin's projections of the states", "program": "our DFT code", "known_error": "In our tests on 61 crystals, our DFT code and VASP agreed within 0.05 eV on a centre and 1 point on a share nine times in ten, but another choice of orbitals often changes a share by 10 to 60% of itself, and typically moves a centre by 0.1 eV, or by 0.3 for an early metal's d and 0.7 for a metal's p."}, "notes": ["Our DFT code projects the states on free atoms' orbitals, made orthogonal by Löwdin's method, and our own script averages over energy, so counts and shares are approximate.", "A shell's centre is the mean energy of the middle 80% of its filled states, over all its element's atoms, and its marks are the means around their 10% and 90% points. Its count includes its share of the bonds, so a formally empty shell has one too.", "What a shell has below the lowest energy that is counted, as in the 2s bands of N, O and F, is left out, so its count can be short.", "Energies are from the Fermi level, and states are counted down to −12 eV. A shell may have gaps between its marks, so its centre is a mean and needn't be a level. Weight in a distant band can pull a mark far out, and the centre too.", "Densities of states are of both spins, and are converged to about 5%, except beside narrow peaks and in dips. Those at the Fermi level are averaged over about 0.1 eV, so beside a steep edge they take in its tail.", "Most metals' empty p shells aren't projected on, so their neighbours' counts and shares take in part of that weight.", "The d shells of Ce and Eu are wide enough to take in part of the neighbours' states, so their weight in the filled states and at the Fermi level can be too high.", "The remaining notes are on the crystal's structure and ground state.", "r²SCAN leaves the 4f electron of trivalent Ce at the Fermi level, which can make an insulator a metal. A partly filled 4f shell has several states in r²SCAN, and a calculation can end in one that is up to 0.1 eV per atom above the lowest. r²SCAN can make the volume of a compound of divalent Eu 5% too small. It also binds trivalent Eu too weakly, by about 0.6 eV for each Eu atom beyond its usual error, in our test against measurement.", "r²SCAN+rVV10 can give a metal moments that are too large, or that the real one lacks, and can choose the wrong order."], "caution": "The crystal's structure or ground state is in some doubt; see the notes after the results.", "structure": {"cell": {"a": 3.999, "c": 7.637}, "sites": [["Ce", "1a", 0, 0, 0], ["Eu", "1b", 0.5, 0.5, 0.3096], ["O", "2c", 0.5, 0, 0.1377], ["Br", "1a", 0, 0, 0.494], ["Br", "1b", 0.5, 0.5, 0.7885]], "relaxed_in": "r²SCAN+rVV10", "starting_structure": "a calculated one, made by putting other elements into a structure from the Materials Project or the Crystallography Open Database and relaxing it with the learned potential PET-OMat"}, "values": {"filled_shells": {"Ce 5d": {"electrons_per_atom": 1.4, "centre_eV": -4.46, "lower_mark_eV": -5.3, "upper_mark_eV": -3.2}, "Ce 4f": {"electrons_per_atom": 1.0, "centre_eV": -1.53, "lower_mark_eV": -4.2, "upper_mark_eV": 0.0}, "Eu 5d": {"electrons_per_atom": 1.1, "centre_eV": -4.15, "lower_mark_eV": -5.1, "upper_mark_eV": -2.9}, "Eu 4f": {"electrons_per_atom": 6.5, "centre_eV": -0.71, "lower_mark_eV": -1.2, "upper_mark_eV": -0.4}, "O 2p": {"electrons_per_atom": 4.7, "centre_eV": -3.86, "lower_mark_eV": -5.0, "upper_mark_eV": -2.7}, "Br 4p": {"electrons_per_atom": 5.3, "centre_eV": -3.45, "lower_mark_eV": -4.9, "upper_mark_eV": -2.4}}, "states_at_the_fermi_level_per_eV_per_atom": 1.45, "mean_states_per_eV_per_atom_in_ranges_from_the_fermi_level": {"−1.5 to 0 eV": 0.78, "−0.3 to 0 eV": 0.56, "0 to 0.3 eV": 0.56, "0 to 1.5 eV": 1.44}, "shares_at_the_fermi_level_percent": {"Ce 4f": 54, "Eu 4f": 42, "O 2p": 2, "Eu 5d": 1, "Br 4p": 1}, "states_at_the_fermi_level_per_eV_per_atom_of_its_element": {"Ce 5d": 0.041, "Ce 4f": 4.68, "Eu 5d": 0.073, "Eu 4f": 3.64, "O 2p": 0.088, "Br 4p": 0.026}}, "ground_state": {"method": "r²SCAN+rVV10", "program": "our DFT code", "energy_above_hull_meV_per_atom": 0, "magnetic_order": "antiferromagnetic", "kind_of_order_is_decided_in_this_method": false}, "notes_on_the_results": {"notes": ["Within 1.5 eV of the Fermi level the density of states, per eV and atom and averaged over about 0.1 eV, is highest (3.90) at +1.15 eV. It stays above half of that from +0.93 to +1.33 eV. Unaveraged, it is under 0.002, as in a gap or a very light band, from about −2.02 to −0.97 eV.", "These states are calculated without spin–orbit coupling, which would split Br 4p, Ce 4f and Eu 4f.", "The remaining notes are on the crystal's structure and ground state.", "The crystal's strongest bonds, judged by their lengths, formed layers before its relaxation, and now form a three-dimensional network.", "Its Eu has a moment of about 6 μB, which marks it as trivalent, or nearly so. The real trivalent ion has no moment in its ground state, since its orbital moment, which is left out here, cancels its spin. r²SCAN+rVV10 also puts its one empty majority-spin 4f level at or just above the Fermi level, which closes any real gap or makes it far too narrow.", "r²SCAN puts europium's filled 4f states too high, which often closes a gap. In that functional the crystal's electrons nearly fill whole bands, so the real one may well be a semiconductor."]}, "run_times": {"this_property": ["Our DFT code, r²SCAN+rVV10 single point with density of states (12 atoms, 225 k-points, 1,377-point k-mesh for the density of states, spin-polarised): 18 min on 16 vCPUs (Intel Xeon)."]}}